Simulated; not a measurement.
{"formula": "Ca4Zn", "space_group": "P-42_1c", "property": "orbital make-up of the electronic states", "method": {"name": "r²SCAN, with Löwdin's projections of the states", "program": "our DFT code", "known_error": "In our tests on 61 crystals, our DFT code and VASP agreed within 0.05 eV on a centre and 1 point on a share nine times in ten, but another choice of orbitals often changes a share by 10 to 60% of itself, and typically moves a centre by 0.1 eV, or by 0.3 for an early metal's d and 0.7 for a metal's p."}, "notes": ["Our DFT code projects the states on free atoms' orbitals, made orthogonal by Löwdin's method, and our own script averages over energy, so counts and shares are approximate.", "A shell's centre is the mean energy of the middle 80% of its filled states, over all its element's atoms, and its marks are the means around their 10% and 90% points. Its count includes its share of the bonds, so a formally empty shell has one too.", "In our tests against measurement (in arXiv:1505.05245 and arXiv:2007.11150), r²SCAN put the d states of Zn and Cd 1.6 to 3.2 eV too high.", "Energies are from the Fermi level, and states are counted down to −17 eV. A shell may have gaps between its marks, so its centre is a mean and needn't be a level. Weight in a distant band can pull a mark far out, and the centre too.", "Densities of states are of both spins, and are converged to about 5%, except beside narrow peaks and in dips. Those at the Fermi level are averaged over about 0.1 eV, so beside a steep edge they take in its tail.", "The rest of the states lies in shells that aren't named, such as most elements' outer s, or in no orbital, as between the atoms. Most metals' empty p shells aren't projected on, so their neighbours' counts and shares take in part of that weight.", "The empty d shell of Ca is projected on for the shares, and not for the counts.", "The d shell of Ca is wide enough to take in part of the neighbours' states, so its weight at the Fermi level can be too high."], "caution": "The crystal's structure or ground state is in some doubt; see the notes after the results.", "values": {"filled_shells": {"Zn 3d": {"electrons_per_atom": 10.0, "centre_eV": -7.2, "lower_mark_eV": -7.2, "upper_mark_eV": -7.2}}, "states_at_the_fermi_level_per_eV_per_atom": 0.77, "mean_states_per_eV_per_atom_in_ranges_from_the_fermi_level": {"−1.5 to 0 eV": 0.67, "−0.3 to 0 eV": 0.88, "0 to 0.3 eV": 0.92, "0 to 1.5 eV": 1.27}, "shares_at_the_fermi_level_percent": {"Ca 3d": 65, "the rest": 35}, "states_at_the_fermi_level_per_eV_per_atom_of_its_element": {"Ca 3d": 0.63, "Zn 3d": 0.005}}, "structure": {"cell": {"a": 6.95, "c": 7.428}, "sites": [["Ca", "8e", 0.1541, 0.267, 0.338], ["Zn", "2a", 0, 0, 0]], "relaxed_in": "r²SCAN", "starting_structure": "a calculated one from the Alexandria database"}, "ground_state": {"method": "r²SCAN", "program": "our DFT code", "energy_above_hull_meV_per_atom": 37, "magnetic_order": "none"}, "notes_on_the_results": {"notes": ["Within 1.5 eV of the Fermi level the density of states, per eV and atom and averaged over about 0.1 eV, is highest (1.77) at +1.20 eV. Within 1.5 eV of the Fermi level it is lowest (0.45) at −1.05 eV.", "The remaining notes are on the crystal's structure and ground state.", "Another structure of this formula, one from Alexandria in space group I4/mmm, lies 27 meV per atom below the crystal."]}, "run_times": {"this_property": ["Our DFT code, r²SCAN single point with density of states, 2 runs (10 atoms, 5×5×5 k-mesh, 900-point k-mesh for the density of states): 51 s each on 16 vCPUs (Intel Xeon).", "Of these, the runs added for the analysis of the shells (methods run: r²SCAN) used 14 vCPU-minutes.", "Of these, the runs added for the analysis of the Fermi level (methods run: r²SCAN) used 14 vCPU-minutes.", "A calculation may also rest on runs that weren't added for it."]}}